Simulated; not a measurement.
{"formula": "SrLuAgS3", "space_group": "C2/m", "property": "band gap", "method": {"name": "HSE06, without phonons or spin–orbit coupling, but for the values that name the coupling", "program": "dft", "known_error": "In our tests on 80 compounds of Cu or Ag, HSE06 missed the measured gap by 0.35 eV on average, and was usually too narrow."}, "notes": ["Coordinates of k are in the reciprocal axes of the conventional cell."], "values": {"band_gap_eV": 1.82, "gap_type": "indirect", "valence_top_at": "Γ", "conduction_bottom_at": "zone-boundary point k = (1, 0, 0)", "least_direct_gap_eV": 1.86, "least_direct_gap_at": "zone-boundary point k = (1, 0, 0)", "band_gap_with_spin_orbit_eV": 1.81}, "structure": {"cell": {"a": 17.106, "b": 3.919, "c": 8.338, "beta": 103.43}, "sites": [["Ag", "4i", 0.0202, 0, 0.7123], ["Sr", "4i", 0.3659, 0, 0.9293], ["Lu", "4i", 0.3351, 0, 0.4152], ["S", "2a", 0, 0, 0], ["S", "2d", 0, 0.5, 0.5], ["S", "4i", 0.1732, 0, 0.3656], ["S", "4i", 0.1807, 0, 0.8129]], "relaxed_in": "r²SCAN", "starting_structure": "a calculated one from the Open Quantum Materials Database"}, "ground_state": {"method": "r²SCAN", "program": "dft", "energy_above_hull_meV_per_atom": 13, "band_gap_eV": 1.2, "magnetic_order": "none"}, "notes_on_the_results": {"notes": ["The gap with spin–orbit coupling is HSE06's, less the 0.01 eV that the coupling takes from the gap in r²SCAN on this structure."]}, "run_times": {"this_property": ["HSE06 single point with band energies (12 atoms, 80 k-points, bands at 1 k-point): 20 s on 16 vCPUs (AMD EPYC).", "r²SCAN+SOC single point with band energies (12 atoms, 36 k-points, with a search for the band edges over many further k-points): 11 s on 16 vCPUs (AMD EPYC).", "Together these used 8.3 vCPU-minutes.", "Of these, the runs added for a study of the band edges with spin–orbit coupling (methods run: r²SCAN+SOC) used 2.9 vCPU-minutes.", "A calculation may also rest on runs that weren't added for it."]}}